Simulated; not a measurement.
{"formula": "Cd4Te3Se", "space_group": "Pmm2", "property": "point defect", "of": {"defect": "Te on Cd's site", "site": ["Cd", "1a", 0, 0, 0]}, "method": {"name": "HSE06 supercell at one k-point, with the atoms held where r²SCAN+rVV10 left them after a search in PBEsol, and corrected for its size", "program": "VASP 6.6.1, with our DFT code for the band gap and the permittivities, and pydefect 0.10.1 for the correction", "known_error": "This sort of defect wasn't checked systematically, but donors' levels deeper than 0.1 eV were 0.3 eV from measured ones on average, and anion vacancies' 0.5 eV."}, "notes": ["Charges from +4 to −2 were calculated, in a supercell of 48 atoms whose images lie 11.1 Å apart. There, at one mean-value k-point, away from Γ, VASP relaxed 31 defect structures with PBEsol, and then, with r²SCAN+rVV10, the best at each charge that the defect held. A relaxation stops, often at its first step in the second functional, once it is predicted to gain under 4 meV more in the first or 8 meV in the second, and that gain is counted. One that runs out of steps may have up to 50 meV left. The size correction (after Kumagai and Oba) uses a static permittivity of 10.4 to 10.5 by axis. Of three sites it is on the one that is lowest at a charge of +4, by 0.09 and 0.19 eV in PBEsol. Its other charges were started only there, and on another site its levels may differ.", "Only the nearest neighbours are listed, so longer bonds may be left out.", "The remaining notes are on the crystal's structure and ground state.", "Without spin–orbit coupling, a narrow gap in r²SCAN+rVV10 of a compound of Sb, Te, Hg or Tl can be too wide as well as too narrow.", "With spin–orbit coupling a gap in r²SCAN+rVV10 is usually too narrow, so it needn't be nearer the real one than the gap without."], "caution": "Some of these results are doubtful; see the notes after them.", "structure": {"cell": {"a": 4.538, "b": 9.084, "c": 6.394}, "sites": [["Cd", "1a", 0, 0, 0], ["Cd", "1b", 0, 0.5, 0.0353], ["Cd", "2h", 0.5, 0.2618, 0.5], ["Te", "1c", 0.5, 0, 0.2603], ["Te", "2g", 0, 0.2581, 0.7595], ["Se", "1d", 0.5, 0.5, 0.2581]], "relaxed_in": "r²SCAN+rVV10", "starting_structure": "a calculated one from the Materials Project"}, "values": {"host_band_gap_eV": 1.39, "stable_charges": [2, 1, 0], "transition_levels": [{"charges": "+2/+1", "above_valence_band_eV": 0.21, "below_conduction_band_eV": 1.18}, {"charges": "+1/0", "above_valence_band_eV": 0.52, "below_conduction_band_eV": 0.87}]}, "ground_state": {"method": "r²SCAN+rVV10", "program": "our DFT code", "energy_above_hull_meV_per_atom": 8, "magnetic_order": "none"}, "notes_on_the_results": {"notes": ["VASP then ran HSE06 on five of the defect's structures and on the perfect cell, with the atoms held. Those are the states that were stable in r²SCAN or might become so, and the hybrid hasn't tested any other charge. The valence-band top is the perfect cell's highest level, moved by r²SCAN's step from its k-point to the true top, and the gap of 1.4 eV is HSE06's by our DFT code. These values leave out spin–orbit coupling, which narrows the ground state's gap by 0.21 eV.", "As the Fermi level rises through the gap, the defect's charge goes from +2 to +1, then 0. (+2/+1) lies 0.21 eV above the valence-band top and 1.18 eV below the conduction-band bottom. (+1/0) lies 0.52 eV above the valence-band top and 0.87 eV below the conduction-band bottom. No negative state was found to be stable in the gap (though the crossing (0/−2) lies only 0.05 eV inside the conduction band).", "Counting from the valence-band top, the study from r²SCAN+rVV10's energies, in the same gap, has (+2/+1) at 0.13 eV; (+1/0) at 0.51 eV; (0/−2) at 1.31 eV.", "At a charge of +2, it has 4 Te at 2.95 Å, where Cd had 4 Te at 2.81 Å. At a charge of +1, with one unpaired electron and 87% of the atoms' spin on two Te, it has 4 Te at 2.91 to 3.35 Å, where Cd had 4 Te at 2.81 Å, and lies 0.7 Å off the site. At a charge of 0, it has 3 Te at 2.93 Å, where Cd had 4 Te at 2.81 Å (of which 1 Te is now 3.65 Å away), and lies 1.0 Å off the site.", "That near the valence-band top, and at so high a charge, (+2/+1) may not lie in the gap at all, given the error of the correction for the cell's size."]}, "run_times": {"this_property": ["Our DFT code, r²SCAN single point, 2 runs (8 atoms): 12 s (36 k-points) and 19 s (140 k-points) on 4 vCPUs.", "Our DFT code, r²SCAN single point with band energies, 3 runs (8 atoms): from 8 s (36 k-points, bands at 4 k-points) to 22 s (36 k-points, bands at 78 k-points) on 4 vCPUs, summing to 50 s.", "Our DFT code, HSE06 single point with band energies (8 atoms, 72 k-points, bands at 1 k-point): 98 s on 16 vCPUs (AMD EPYC).", "Our DFT code, r²SCAN DFPT Γ-point phonons, permittivity and Born charges with their ground state (8 atoms, 96 k-points, 350-point k-mesh for the density and further k-points of its own for the field's response): 18 min on 4 vCPUs (Intel Xeon 6975P-C).", "pydefect, finite-size charge corrections, 33 runs: 1 to 4 s each on 4 vCPUs (AMD EPYC), summing to 84 s.", "Its runs, timed or not, include those on the perfect crystal, and the semilocal search for the defect's structures."]}}